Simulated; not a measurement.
{"formula": "K2Sn(SH)6", "space_group": "R-3", "property": "one free layer's structure and bands, and the energy to peel it off the crystal", "method": {"name": "r²SCAN+rVV10, with HSE06 for the gap that is marked so", "program": "dft", "known_error": "In our tests its exfoliation energies lay within the wide scatter of measurements for three crystals and 35% under the one measurement for a fourth, the gaps of 11 monolayers were on average a fifth narrower than tunnelling spectra give on a substrate (which itself narrows them), and the ionisation energies of three dichalcogenides were within 0.15 eV of the usual values on a substrate, so that with the narrow gaps their affinities came out 0.4 to 0.6 eV too large, while wide-gap BN's ionisation energy was 1.5 eV too small. Those tests were all without HSE06."}, "notes": ["The layers touch through hydrogen atoms and may be held by hydrogen bonds, which hold none of the crystals in our tests.", "The layer's other figures leave out spin–orbit coupling.", "The shortest contact between the crystal's layers is H–S.", "The layer was relaxed with about 14 Å of vacuum between its images, keeping its symmetry, and wasn't tested for distortions or unstable vibrations. Its cell is converged to about 0.3% by its stress, with any steps made between relaxations in fixed cells.", "The space group and the ground state are the bulk crystal's, as are the sizes of the errors in the later notes, though their warnings about the method hold for the layer too.", "The remaining notes are on the crystal's structure and ground state.", "The gap in r²SCAN+rVV10 is typically 20 to 30% too narrow, by our tests."], "caution": "Some of these results are doubtful; see the notes after them.", "values": {"exfoliation_energy_meV_per_Å2": 16.7, "exfoliation_energy_meV_per_atom": 57, "layer_band_gap_eV": 3.12, "layer_gap_is_direct": true, "layer_valence_top_at": "Γ", "layer_conduction_bottom_at": "Γ", "layer_band_gap_hse06_eV": 3.8, "layer_band_gap_with_spin_orbit_eV": 3.1, "layer_ionisation_energy_eV": 5.89, "layer_electron_affinity_eV": 2.77, "layer_magnetic_order": "none", "layer_thickness_between_outermost_nuclei_Å": 4.71, "layer_strain_when_freed_percent": 0.2, "layer_spacing_in_the_crystal_Å": 5.55, "shortest_contact_between_layers_Å": 2.5}, "structure": {"free_layer": {"layer_group_in_its_standard_setting": "p-3", "cell": {"a": 7.703, "b": 7.703, "gamma": 120.0}, "columns": ["element", "x", "y", "height_Å"], "atoms": [["K", 0.6667, 0.3333, -0.703], ["K", 0.3333, 0.6667, 0.703], ["Sn", 0.0, 0.0, 0.0], ["H", 0.1245, 0.2944, -2.356], ["H", 0.1699, 0.8755, -2.356], ["H", 0.7056, 0.8301, -2.356], ["H", 0.2944, 0.1699, 2.356], ["H", 0.8301, 0.1245, 2.356], ["H", 0.8755, 0.7056, 2.356], ["S", 0.0566, 0.7522, -1.373], ["S", 0.2478, 0.3044, -1.373], ["S", 0.6956, 0.9434, -1.373], ["S", 0.3044, 0.0566, 1.373], ["S", 0.7522, 0.6956, 1.373], ["S", 0.9434, 0.2478, 1.373]], "relaxed_in": "r²SCAN+rVV10"}, "bulk_crystal": {"cell": {"a": 7.689, "c": 16.653}, "sites": [["K", "6c", 0, 0, 0.2686], ["Sn", "3a", 0, 0, 0], ["H", "18f", 0.0046, 0.4461, 0.7969], ["S", "18f", 0.0183, 0.5892, 0.7457]], "relaxed_in": "r²SCAN+rVV10", "starting_structure": "a calculated one, made by putting other elements into a structure from the Materials Project or the Crystallography Open Database and relaxing it with the learned potential PET-OMat"}}, "ground_state": {"method": "r²SCAN+rVV10", "program": "dft", "energy_above_hull_meV_per_atom": 0, "magnetic_order": "none"}, "notes_on_the_results": {"notes": ["Where the edges lie is less sure than the gap, since other valleys may come close.", "In HSE06, by the DFT code, at the same positions and without spin–orbit coupling, the layer's gap is 3.80 eV, direct or nearly so. The crystal's gap in HSE06 is 3.13 eV.", "In the DFT code's r²SCAN+rVV10, the layer's gap is 3.10 eV with spin–orbit coupling and 3.12 eV without."]}, "run_times": {"this_property": ["r²SCAN+rVV10 single point, 12 runs (15 atoms): from 6 s to 11 s (both of those: 45 k-points) on 4 vCPUs (AMD EPYC), summing to 92 s.", "r²SCAN+rVV10 single point, 6 runs (15 atoms, 45 k-points): 5 to 10 s each on 16 vCPUs, summing to 38 s.", "r²SCAN+rVV10 relaxation in a fixed cell, 7 runs (15 atoms): from 7 s (9 k-points, cell with vacuum, 4 steps) to 20 s (45 k-points, 8 steps) on 16 vCPUs, summing to 73 s.", "r²SCAN+rVV10 single point with band energies, 4 runs (15 atoms, 9 k-points, cell with vacuum): from 9 s (bands at 8 k-points) to 12 s (bands at 38 k-points) on 16 vCPUs, summing to 43 s.", "HSE06 single point (15 atoms, 9 k-points, cell with vacuum): 14 s on 32 vCPUs (Intel Xeon).", "HSE06 single point with band energies (15 atoms, 9 k-points, bands at 1 k-point, cell with vacuum): 15 s on 32 vCPUs (AMD EPYC).", "HSE06 single point with band energies (15 atoms, 50 k-points, bands at 1 k-point): 13 s on 16 vCPUs (AMD EPYC).", "r²SCAN+rVV10+SOC single point with band energies (15 atoms, 9 k-points, bands at 8 k-points, cell with vacuum): 15 s on 16 vCPUs (AMD EPYC).", "Together these used 70 vCPU-minutes."]}}